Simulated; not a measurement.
{"formula": "SnVSe2", "space_group": "P-6m2", "property": "magnetic ground state among collinear orders", "method": {"name": "r²SCAN", "program": "our DFT code", "known_error": "On metals of V to Ni other than oxides and halides in our tests, it told rightly whether a magnet has a net moment or is an antiferromagnet in 82 of 96, made strong magnets' net moments 14% too large on average, and gave moments to 13 of 22 that have no magnetic order. Its competing phases and elements may have used any of our builds. Put on one zero, their energies agreed within 0.13 meV per atom in nine of ten, but about one magnetic run in fifty ended in another state."}, "notes": ["The moments are spins alone, and a site's is that within a sphere whose radius is about 0.4 of its atom's shortest bond.", "The values with spin–orbit coupling rest on a further run, with no atom moved and the spins started along c. All the others leave it out.", "Plain r²SCAN's moments in the antiferromagnetic metals that we tested were about right where the measured ones are large, but 1 to 2 μB too high where those are about 2 μB or less. Plain r²SCAN also gives moments, small or large, to many metals that have no magnetic order.", "Without a U, r²SCAN can turn an insulating sulfide or selenide with moments into a metal, as r²SCAN did GaV₄S₈ in our tests, though most such metals had no gap in HSE06 either."], "caution": "Some of these results are doubtful; see the notes after them.", "structure": {"cell": {"a": 3.409, "c": 8.969}, "sites": [["Sn", "1a", 0, 0, 0], ["V", "1d", "1/3", "2/3", 0.5], ["Se", "2g", 0, 0, 0.3284]], "relaxed_in": "r²SCAN", "starting_structure": "a calculated one from the Alexandria database"}, "values": {"magnetic_order": "antiferromagnetic", "kind_of_order_is_decided_in_this_method": true, "net_moment_μB_per_formula_unit": 0.0, "site_moments_μB": {"V": [1.2, -1.2], "Se": [0.04, -0.04]}, "with_spin_orbit": {"sizes_of_spin_moments_μB": {"V": 1.2}}, "without_it_on_the_same_k_points": {"sizes_of_spin_moments_μB": {"V": 1.21}}, "list_of_orders": [{"order": "the ground state's order (spins opposed in 2/3 of the V–V pairs at 3.36 Å, 2/3 at 5.82 Å and none at 8.98 Å)", "energy_meV_per_magnetic_atom": -63}, {"order": "spins opposed in 2/3 of the V–V pairs at 3.36 Å, 2/3 at 5.82 Å and half at 8.98 Å", "energy_meV_per_magnetic_atom": -59}, {"order": "spins opposed in 2/3 of the V–V pairs at 3.36 Å, 2/3 at 5.82 Å and all at 8.98 Å", "energy_meV_per_magnetic_atom": -55}, {"order": "spins opposed in 2/3 of the V–V pairs at 3.36 Å, 1/3 at 5.82 Å and none at 8.98 Å", "energy_meV_per_magnetic_atom": -44}, {"order": "parallel spins (0.3 μB on V)", "energy_meV_per_magnetic_atom": 0}]}, "ground_state": {"method": "r²SCAN", "program": "our DFT code", "energy_above_hull_meV_per_atom": 134}, "repeats": [{"of": "relaxation and ground state", "report": ["VASP relaxed SnVSe₂ again in r²SCAN, from our DFT code's structure but with its own starting spins, with VASP's own PAW files and energies of the elements. Our DFT code's values are in brackets.", "It has space group P-6m2, with a = 3.410 Å (3.409 Å), c = 8.975 Å (8.969 Å).", "Formation energy: −0.633 eV per atom (−0.629).", "Volume: 22.59 Å³ per atom (22.57).", "Gap: 0.00 eV (0.00).", "Net moment: 0.00 μB per formula unit (0.00).", "Largest site moment: 1.21 μB (1.20).", "Magnetism: antiferromagnetic, with no net moment. Spins are opposed in 2/3 of the V–V pairs at 3.41 Å. The spins form alternating (100) layers, 3.0 Å apart. The moments within atomic spheres, whose radii are about 0.4 of each atom's shortest bond and so grow with it, are V ±1.21, Se ±0.04 μB.", "This is the lowest state found from ten collinear starts. On the structure relaxed from parallel spins, rougher runs with fewer k-points give the states these energies in meV per V, by the share of V–V pairs that are opposed: this order (2/3 at 3.37 Å, 2/3 at 5.84 Å and none at 8.98 Å), −75; 2/3 at 3.37 Å, 2/3 at 5.84 Å and half at 8.98 Å, −71; 2/3 at 3.37 Å, 2/3 at 5.84 Å and all at 8.98 Å, −69; 2/3 at 3.37 Å, 1/3 at 5.84 Å and none at 8.98 Å, −54; parallel (0.2 μB on V), 0. With each relaxed and with the full k-points, this state lies 87 meV per V below the state without moments. The list leaves out further states, from +1.6 up.", "This order strains the crystal by up to 1.0% and shifts atoms by up to 0.03 Å, which is averaged out in the structure above."], "run_times": {"this_calculation": ["VASP, r²SCAN single point, 22 runs (light settings): from 58 s (4 atoms, 192 k-points, spin-polarised) to 11 min (4 atoms, 54 k-points, spin-polarised) on 4 vCPUs, summing to 84 min.", "VASP, r²SCAN single point, 4 runs (spin-polarised): from 12 min (16 atoms, 144 k-points, light settings) to 74 min (16 atoms, 512 k-points) on 16 vCPUs (AMD EPYC), summing to 2.0 h.", "The learned potential PET-OMat, finite-difference Hessian to precondition DFT's relaxation, 12 runs: from 10 s (16 atoms) to 13 s (4 atoms) on 4 vCPUs, summing to 2.4 min.", "VASP, r²SCAN relaxation, 4 runs (4 atoms, 324 k-points, spin-polarised, 4 steps): 5.9 to 8.7 min each on 4 vCPUs, summing to 27 min.", "VASP, r²SCAN relaxation, 6 runs (spin-polarised): from 6.2 min (4 atoms, 1,536 k-points, 5 steps) to 35 min (16 atoms, 75 k-points, 5 steps) on 16 vCPUs (AMD EPYC), summing to 79 min.", "VASP, r²SCAN relaxation, 2 runs (spin-polarised, 3 steps): 33 min (8 atoms, 1,024 k-points) and 65 min (16 atoms, 512 k-points) on 32 vCPUs (AMD EPYC).", "VASP, r²SCAN single point with band energies (8 atoms, 1,024 k-points, bands at 147 k-points, spin-polarised): 15 min on 32 vCPUs (AMD EPYC).", "Together these used 121 vCPU-hours."]}}], "notes_on_the_results": {"notes": ["By their coarse meshes of k-points, the list's energies can be several meV off.", "Spins are opposed in 2/3 of the V–V pairs at 3.41 Å. The spins form alternating (100) layers, 3.0 Å apart.", "This is the lowest state found from eight collinear starts. The list's distances and energies, per V, are from rougher runs with fewer k-points, on the structure relaxed from parallel spins. With the two compared states relaxed and with the full k-points, this state lies 83 meV per V below parallel spins. The list leaves out the state without moments, which lies at +1.1.", "In its magnetic order, a distortion strains the crystal by up to 0.9% and shifts atoms by up to 0.03 Å, which is averaged out in the structure that is given."]}}